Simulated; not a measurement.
{"property": "adsorption energy", "adsorbate": "iPrOH", "adsorbate_name": "isopropanol", "adsorbate_formula": "C3H8O", "surface": "bare MgO(100)", "series": ["Adsorption of water and the alcohols, ROH, on bare MgO(100), changing the group R", "Adsorption of iPrOH on bare oxides, changing the oxide"], "definition": "The energy of the slab with one adsorbate, less those of the relaxed clean slab and the free adsorbate, so that a negative one means binding. It has no zero-point, thermal or spin–orbit term.", "method": "Plane-wave PAW DFT, with a dipole correction and Gaussian smearing of 0.01 eV, extrapolated to none. r²SCAN+rVV10 relaxed the slabs at a cutoff of 570 eV with the Γ point. rev-vdW-DF2, RPBE-D3, HSE06-D3 and ωB97M-V are self-consistent single points on those structures, at 510 eV (570 for ωB97M-V). D3 is the dftd3 library's, with zero damping for RPBE and Becke–Johnson damping for HSE06. The free adsorbate is in a box, at Γ, relaxed from a conformer that the learned potential OrbMol chose. The DFT code's cutoffs are the middle of a smooth edge, and its single points have its search for lower electronic states. The slab's runs have no spin, and that with the adsorbate was tested for a magnetic state.", "slab": "The slab was cut from the bulk crystal, with 3 planes, of which the lowest is held. Its back is bare and relaxed. Its cell has 48 Mg and 48 O, and one adsorbate on one side, which is 0.71 per nm².", "search": "The learned potential PET-MAD with D3 and another learned potential proposed poses from 240 starts and 48 further moves. DFT took a few steps in 10 trials, and went on to relax 4. The search was for the whole molecule, and didn't look for its reactions, whose products may lie much lower. Starts were put in contact, so a barrier may lie between the gas and a structure here.", "known_errors": "Against 25 measured energies of small molecules on bare MgO, TiO₂ and ZnO, r²SCAN+rVV10 passed our check. It missed them by 0.12 eV on average (20% of their mean), always binding too strongly, and changes between like cases by 0.08 eV (23%). The other methods' errors in the energies were 9% in rev-vdW-DF2, 17% in RPBE-D3, 24% in HSE06-D3 and 19% in ωB97M-V. In 76 adsorptions of molecules on silicon and, less often, its oxide and nitride, mostly weak ones, the mean differences from our values corrected to CCSD(T) were 8% (0.05 eV) for r²SCAN+rVV10, 10% for rev-vdW-DF2, 12% for ωB97M-V, 15% for RPBE-D3 and 17% for HSE06-D3. In 70 random cases, two searches that were at least as thorough as this one differed by over 0.05 eV in five (by up to 1.2 eV, or about 50%), and in a sixth only one of them found a minimum with the molecule whole. So a lower structure is missed in a few per cent or more. In 25 cases, 1.3 to 2 times the area moved the energy by 0.02 eV on average (1%), and 0.19 at most. In 27 cases on nine crystalline faces, a slab half as thick again moved it by 0.01 eV on average (1%) and 0.08 at most, but on rutile TiO₂(110) the thickness moved it by up to 0.3 eV (12%).", "adsorption_energy_eV": {"r²SCAN+rVV10": -0.82, "rev-vdW-DF2": -0.7, "RPBE-D3": -0.78, "HSE06-D3": -0.9, "ωB97M-V": -0.78}, "agreement": "The 5 functionals agree on the sign. They span 0.20 eV, or 24% of r²SCAN+rVV10's value.", "log10_of_the_desorption_rate_per_s": {"about": "Only an estimate, which takes the binding energy for the barrier. Its prefactor of 1e16 per second is assumed, and could be off by two or three powers of ten. Each 0.1 eV of error in the energy is about another, and r²SCAN+rVV10 mostly binds too strongly, so the true rate is probably higher, and may lie outside the range. A reaction may come first.", "150 °C": {"r²SCAN+rVV10": 6, "range_over_the_functionals": [5, 8]}, "300 °C": {"r²SCAN+rVV10": 9, "range_over_the_functionals": [8, 10]}}, "in_r²SCAN+rVV10": {"geometry": {"about": "A bond here is a distance within 0.4 Å of the sum of two covalent radii, or 0.3 Å with H.", "binding": "Its O is bonded to 1 Mg of the surface. It donates 1 hydrogen bond.", "bonds_to_the_surface": {"adsorbate O (which had bonds to 1 C and 1 H) to surface Mg (which had bonds to 5 O)": {"ang": [2.18], "bond_index_ICOBI": [0.1]}}, "hydrogen_bonds_ang": [{"adsorbate O–H···O": 1.75}], "height_of_its_lowest_O_over_the_outermost_Mg_and_O_ang": 2.17, "its_most_changed_bonds_free_and_adsorbed_ang": {"O–H": [[0.961, 0.995]]}, "angles_free_and_adsorbed_deg": {"at its bonded O": [[108.0], [110.1]]}, "largest_move_in_the_slab_but_for_H_ang": {"Mg": 0.12}, "shortest_distance_to_its_periodic_images_ang": 8.8}, "parts_of_the_energy_eV": {"straining_the_slab": 0.1, "straining_the_adsorbate": 0.04, "joining_the_two_in_those_shapes": -0.96}, "rVV10's_term_within_the_whole_eV": -0.22, "bader_charges_e": {"net_on_the_adsorbate's_atoms": -0.08, "at_its_closest_bonds_before_and_after": {"adsorbate O (which had bonds to 1 C and 1 H)": [-1.11, -1.23], "surface Mg (which had bonds to 5 O)": [1.74, 1.75]}}, "dipole_of_the_free_adsorbate_debye": 1.6, "shift_of_the_vacuum_level_on_adsorption_eV": -0.13, "structure": {"about": "In Å, from the slab's nearest atom, with z along the outward normal.", "cell_ang": [[11.866, 0.0, 0.0], [0.0, 11.866, 0.0], [0.0, 0.0, 25.0]], "adsorbate": ["C -1.47 -2.87 3.59", "C -0.43 -1.93 3.01", "C 0.28 -1.11 4.07", "O -1.13 -1.06 2.10", "H -2.21 -2.31 4.16", "H -1.99 -3.40 2.79", "H -1.00 -3.60 4.25", "H 0.30 -2.52 2.44", "H 1.01 -0.43 3.61", "H -0.44 -0.51 4.63", "H 0.82 -1.75 4.77", "H -0.48 -0.49 1.61"], "nearest_atoms_of_the_slab": ["O 0.00 0.00 0.00", "Mg -1.56 -1.54 0.02", "O -0.02 -3.01 -0.06", "Mg 1.47 -1.52 -0.11", "Mg -1.53 1.47 -0.09", "O -3.01 -3.01 -0.05", "O -3.01 -0.02 -0.07", "Mg -1.51 -4.48 -0.10", "Mg 1.46 1.47 -0.09", "Mg 1.45 -4.48 -0.10", "O 2.94 -3.00 -0.05", "Mg -0.04 -0.03 -2.16", "O 2.94 -0.03 -0.05", "O -0.03 2.94 -0.05"]}}, "orbital_levels_from_the_vacuum_eV": {"about": "A thin slab's edges differ from a thick crystal's, and may be those of either face. An empty level within 1.2 eV of the vacuum is left out.", "r²SCAN+rVV10": {"clean_slab_over_the_whole_zone": {"highest_filled": -5.45, "lowest_empty": -1.36}, "free_adsorbate": {"highest_filled": -6.49}, "with_the_adsorbate_on_the_mesh": {"highest_filled": -5.32, "lowest_empty": -1.24, "shares_of_those_on_the_adsorbate": [0.0, 0.11]}}, "HSE06": {"clean_slab_over_the_whole_zone": {"highest_filled": -6.1, "lowest_empty": -1.22}, "free_adsorbate": {"highest_filled": -7.42}, "with_the_adsorbate_on_the_mesh": {"highest_filled": -5.99, "shares_of_those_on_the_adsorbate": [0.0]}}}, "runs_below": "They are those on the slab with its adsorbate, and any that ran out of memory. The references' had like inputs, and are left out with their warnings. The first steps were stopped after six on purpose, which the DFT code can call a failure.", "run_times": ["relaxations with a learned potential, and not DFT (108 atoms): 33 s on one shared H100.", "search for poses with the learned potential PET-MAD-S 1.6.0 and D3 (108 atoms): 1,303 s on 16 vCPUs (AMD EPYC).", "r²SCAN+rVV10 first steps from several poses in the DFT code, 3 runs (108 atoms): 228 to 339 s each on 8 vCPUs (AMD EPYC, Intel Xeon).", "r²SCAN+rVV10 relaxation, 4 runs (108 atoms): 167 to 639 s each on 8 vCPUs (AMD EPYC, Intel Xeon).", "r²SCAN+rVV10 single point, 2 runs (108 atoms): 140 to 248 s each on 8 vCPUs (AMD EPYC, Intel Xeon).", "rev-vdW-DF2 and RPBE single points (108 atoms): 29 s on 8 vCPUs (AMD EPYC).", "HSE06 single point (108 atoms): 353 s on 8 vCPUs (AMD EPYC).", "ωB97M-V single point (108 atoms): 3,030 s on 8 vCPUs (Intel Xeon)."]}